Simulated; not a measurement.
{"material": "amorphous Si₁₂Sb₁₁Te₇₇", "family": "chalcogenide glasses", "design": {"Ge": 0, "As": 0, "Sb": 11, "Si": 12, "Ga": 0, "chalcogens": {"Te": 100}}, "nominal_atomic_percent": {"Si": 12, "Sb": 11, "Te": 77.0}, "method": "A learned potential (a NEP fitted to r²SCAN-D3) cooled 16 melts of about 400 atoms from 1400 K at 0.5 K/ps in LAMMPS. The melts were cooled under 0.1 GPa, which was then released. The densities and neighbours are the potential's, at 300 K, over the 16 that stayed amorphous. The mean coordination counts an atom's neighbours, which lie within 1.18 times the sum of the covalent radii. The neighbours are counted in the same way. The rest are means over small cells, which the potential quenched faster. r²SCAN-D3 in the DFT code relaxed the atoms without spin, in a cell whose volume the potential had set, and HSE06 was run on the result. A gap lies between a cell's highest filled and lowest empty levels at Γ. The gap without tail states leaves about four orbitals per hundred atoms out of each band. The formation energy is from the elements' crystals, with no correction. The quench is many orders of magnitude faster than any real melt's, and the glass has no hydrogen or pores, so a deposited film may be denser or lighter. This composition may crystallise or unmix when it is really melted. In tests r²SCAN-D3 lowered the potential's resting cells by 20 to 75 meV/atom, so the potential's structures are approximate. No glass with Sb and without Ge was compared with measurements. In such selenides this potential has given Sb four Se at 2.72 Å, where measured Ge–Ga–Sb–Se glasses have three at 2.58 Å, so this network may be its artefact.", "check_against_measurements": {"summary": "This method's density was compared with 44 bulk chalcogenide glasses. It was 5% low on average and 12% low at worst, and a change between any two was off by 4.4% (root mean square). Between like glasses of one series it did no better than keeping the volume of an atom constant. The error follows the composition, for a reason that is unchecked. Ge–As–Se glasses with at most 25% Ge and at least 60% Se were 6 to 10% too light and GeS₂ 12%, while selenides with 33 to 40% Ge were within 2%, glasses with Ga within about 3%, and tellurides 0 to 5% too light. The number density is the same quantity over the known mean mass, so it has the same errors. No deposited film was compared, and nor was any gap, formation energy or coordination number.", "properties": {"density": {"bar": "met", "least_change_taken_as_resolved": "13%"}, "number density": {"bar": "met", "least_change_taken_as_resolved": "13%"}}}, "density_g_per_cm3": {"mean": 5.337, "standard_error": 0.005}, "atoms_per_nm3": {"mean": 27.946, "standard_error": 0.028}, "mean_coordination": {"mean": 2.647, "standard_error": 0.012}, "formation_energy_ev_per_atom": {"mean": 0.04, "standard_error": 0.003}, "r2scan_gap_ev": {"mean": 0.337, "standard_error": 0.058}, "r2scan_gap_without_tail_states_ev": {"mean": 0.994, "standard_error": 0.039}, "hse06_gap_ev": {"mean": 0.52, "standard_error": 0.089}, "hse06_gap_without_tail_states_ev": {"mean": 1.311, "standard_error": 0.047}, "each_glass_density_g_per_cm3": [5.325, 5.338, 5.351, 5.355, 5.374, 5.366, 5.337, 5.345, 5.307, 5.328, 5.322, 5.357, 5.358, 5.31, 5.301, 5.326], "neighbours": {"Sb": {"Sb": {"number": 0.009, "distance_angstrom": 2.988}, "Si": {"number": 0.006, "distance_angstrom": 2.685}, "Te": {"number": 3.686, "distance_angstrom": 2.958}}, "Si": {"Sb": {"number": 0.005, "distance_angstrom": 2.685}, "Si": {"number": 0.174, "distance_angstrom": 2.372}, "Te": {"number": 3.82, "distance_angstrom": 2.541}}, "Te": {"Sb": {"number": 0.527, "distance_angstrom": 2.958}, "Si": {"number": 0.595, "distance_angstrom": 2.541}, "Te": {"number": 1.164, "distance_angstrom": 2.914}}}, "small_cells": {"asked": 6, "relaxed": 6, "with_hse06": 6, "whose_relaxation_ended_early": 0, "with_crystalline_order": 0}, "run_times": ["a learned potential's quench at 0.5 K/ps in LAMMPS, 4 melts to a run, 4 runs (400 atoms): 3,813 to 3,825 s each on 4 vCPUs (Intel Xeon).", "a learned potential's quench of 6 small cells in LAMMPS (79 atoms): 218 s on 4 vCPUs (AMD EPYC).", "r²SCAN-D3 relaxation, 6 runs (79 to 81 atoms): 217 to 911 s each on 16 vCPUs (AMD EPYC, Intel Xeon).", "r²SCAN-D3 single point, 6 runs (79 to 81 atoms): 9 to 29 s each on 16 vCPUs (AMD EPYC, Intel Xeon).", "HSE06 single point, 6 runs (79 to 81 atoms): 29 to 92 s each on 16 vCPUs (AMD EPYC, Intel Xeon)."]}